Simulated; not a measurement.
{"formula": "RhCu3Ga3", "space_group": "P6_3/m", "property": "electric field gradients and quadrupole couplings", "method": {"name": "r²SCAN", "program": "dft", "known_error": "In our tests on 74 crystals, 83 quadrupole couplings of various elements lay typically 10% from the measured ones, and within 25% four times in five, though small ones can be far off."}, "notes": ["The gradients are for atoms at rest. Vzz is the tensor's principal value of largest size. A coupling is the size of eQVzz/h, for the isotope's tabulated quadrupole moment Q (Stone, IAEA, INDC(NDS)-0833, 2021)."], "caution": "Some of these results are doubtful; see the notes after them.", "structure": {"cell": {"a": 7.161, "c": 4.133}, "sites": [["Rh", "2c", "1/3", "2/3", 0.25], ["Cu", "6h", 0.0503, 0.2277, 0.25], ["Ga", "6h", 0.4513, 0.364, 0.25]], "relaxed_in": "r²SCAN", "starting_structure": "a calculated one from the Alexandria database"}, "values": {"sites": {"Rh": {"Vzz_1e21_V_per_m2": 2.04, "asymmetry": 0.0}, "Cu": {"Vzz_1e21_V_per_m2": 1.5, "asymmetry": 0.89, "Vzz_axis": "at right angles to c", "isotope": "63Cu", "quadrupole_coupling_size_MHz": 7.97, "highest_NQR_line_MHz": 4.48}, "Ga": {"Vzz_1e21_V_per_m2": -2.73, "asymmetry": 0.87, "isotope": "69Ga", "quadrupole_coupling_size_MHz": 11.3, "highest_NQR_line_MHz": 6.31}}}, "ground_state": {"method": "r²SCAN", "program": "dft", "energy_above_hull_meV_per_atom": 67, "magnetic_order": "none"}, "notes_on_the_results": {"notes": ["By Löwdin's projections, Cu's d orbitals hold 9.74 electrons, and dxy + dx²−y² − (dxz + dyz)/2 − dz² is 0.00, with z along the axis of Vzz. These counts move charge from anions to cations, so they compare only between sites with like neighbours, and to about 0.03 electron. A positive imbalance makes Vzz more positive, but uneven p orbitals, which aren't counted, often outweigh it.", "At Rh and Ga, a coarser mesh of k-points may change the gradient by up to a quarter, or by 0.04 × 10²¹ V/m² where it is small.", "Where the asymmetry is near 1, Vzz's sign and axis say little."]}, "run_times": {"this_property": ["r²SCAN single point with electric field gradients, 2 runs (14 atoms): 10 s (588 k-points) and 19 s (1,200 k-points) on 16 vCPUs (Intel Xeon).", "r²SCAN single point (14 atoms, 588 k-points): 17 s on 16 vCPUs (Intel Xeon).", "Together these used 12 vCPU-minutes."]}}